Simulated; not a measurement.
{"formula": "La3Rh", "space_group": "Cmcm", "property": "electric field gradients and quadrupole couplings", "method": {"name": "r²SCAN", "program": "dft", "known_error": "These runs use the DFT code's usual PAW data, as the ground state did."}, "notes": ["The gradients are for atoms at rest. Vzz is the tensor's principal value of largest size. A coupling is the size of eQVzz/h, for the isotope's tabulated quadrupole moment Q (Stone, IAEA, INDC(NDS)-0833, 2021). A site's number counts its element's sites in the structure's order.", "The gradients are those of the magnetic state, whose order, uneven filling of the orbitals or slight distortion can give a site a gradient or an asymmetry that the structure's symmetry forbids. Where it makes a site's atoms differ, the largest is given. An NQR line leaves out the hyperfine field of that order, which would split it."], "caution": "Some of these results are doubtful; see the notes after them.", "values": {"sites": {"La1": {"Vzz_1e21_V_per_m2": 5.23, "asymmetry": 0.08, "Vzz_axis": "along c", "isotope": "139La", "quadrupole_coupling_size_MHz": 26.1, "highest_NQR_line_MHz": 5.58}, "La2": {"Vzz_1e21_V_per_m2": 6.86, "asymmetry": 0.0, "Vzz_axis": "at 77° to its shortest bond (to Rh)", "isotope": "139La", "quadrupole_coupling_size_MHz": 34.2, "highest_NQR_line_MHz": 7.32}, "Rh": {"Vzz_1e21_V_per_m2": 8.7, "asymmetry": 0.42}}}, "structure": {"cell": {"a": 3.922, "b": 12.452, "c": 10.395}, "sites": [["La", "4c", 0, 0.0916, 0.25], ["La", "8f", 0, 0.3568, 0.07], ["Rh", "4c", 0, 0.7672, 0.25]], "relaxed_in": "r²SCAN", "starting_structure": "a calculated one from the Alexandria database"}, "ground_state": {"method": "r²SCAN", "program": "dft", "energy_above_hull_meV_per_atom": null, "magnetic_order": "ferromagnetic"}, "notes_on_the_results": {"notes": ["At Rh, a coarser mesh of k-points may change the gradient by up to a quarter, or by 0.04 × 10²¹ V/m² where it is small.", "The remaining notes are on the crystal's structure and ground state.", "DFT often gives a metal weak moments that the real one lacks, so this one's may not be real.", "We don't give the energy above the hull, which is in doubt."]}, "run_times": {"this_property": ["r²SCAN single point with electric field gradients (8 atoms, 1,536 k-points, spin-polarised): 4.1 min on 16 vCPUs (Intel Xeon).", "r²SCAN single point with electric field gradients on a coarser k-mesh as a check (8 atoms, 800 k-points, spin-polarised): 2.2 min on 16 vCPUs (Intel Xeon).", "Together these used 1.7 vCPU-hours."]}}